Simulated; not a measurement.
{"formula": "SrSnS3", "space_group": "Pnma", "property": "vacancy", "of": {"defect": "Sr vacancy", "charge": 0}, "method": {"name": "r²SCAN supercell, relaxed in a fixed cell", "program": "dft", "known_error": "In 25 pure metals the vacancy's energy was 0.3 eV from the measured one on average and up to 1.1 eV off, and five vacancies other than O's in compounds with a gap were 0.2 to 1.1 eV too low; no alloy or metallic compound was checked, and of magnetic compounds only two oxides, whose O vacancies were 0.3 and 0.9 eV too high."}, "notes": ["It is in a supercell of 80 atoms that repeats every 11.4 Å.", "In the compound the chemical potential of Sr is at most its element's, and wherever it is lower, the vacancy costs less by as much.", "Only the neutral defect was calculated, though in a crystal with a gap a charged one may cost less.", "The values leave out spin–orbit coupling.", "The remaining notes are on the crystal's structure and ground state.", "The gap in r²SCAN is typically 20 to 30% too narrow, by our tests."], "caution": "Some of these results are doubtful; see the notes after them.", "values": {"formation_energy_with_its_atom_put_in_its_element_eV": 6.37, "element_as": "fcc Sr (space group Fm-3m, ferromagnetic in r²SCAN, unlike the real metal; the moments lower that metal by about 8 meV per Sr atom)", "change_of_net_moment_muB": 0.0}, "structure": {"cell": {"a": 8.336, "b": 3.888, "c": 14.179}, "sites": [["Sr", "4c", 0.0754, 0.25, 0.1769], ["Sn", "4c", 0.3278, 0.25, 0.9422], ["S", "4c", 0.2039, 0.25, 0.785], ["S", "4c", 0.3472, 0.25, 0.5047], ["S", "4c", 0.4737, 0.25, 0.1043]], "relaxed_in": "r²SCAN", "starting_structure": "a calculated one from the Materials Project"}, "ground_state": {"method": "r²SCAN", "program": "dft", "energy_above_hull_meV_per_atom": 4, "magnetic_order": "none"}, "notes_on_the_results": {"notes": ["With no atom moved, it would take 7.53 eV in a run without spin, and perhaps far less with spin. In the unrelaxed cell, electrons or holes crowd the bands, for which our own rough estimate has taken 0.20 eV off. Without such corrections, relaxing gains 1.36 eV.", "Relaxing moves the nearest atoms: 9 S by between 0.51 Å inwards and 0.14 Å outwards. The only distance that shortens by 0.4 Å or more, to under 3.6 Å, is S–S, from 3.21 to 2.09 Å.", "The crystal's gap in r²SCAN is 1.12 eV, and the vacancy leaves no level deep in it, and no free electrons or holes.", "One Sr lies 9.1 Å away, about as far as the supercell reaches, yet its bond to one S, which is 6.4 Å from the defect, goes from 3.22 to 3.38 Å. So the distortion may be that of the defect and its copies together, and a lone one's may differ. A learned potential (PET-OMat) gave DFT its first guess. It also pushed the atoms around this vacancy to look for other minima, and the lowest that it reached in that way led DFT to the form that counts. Such a search can miss a still lower one. Four further starting structures for DFT had a new bond between two of the vacancy's anions. Those gave no clearly lower form. Also relaxed: the same site from a starting structure with bonded anions, 0.65 eV higher (its largest move is S's 1.23 Å and its shortest new contact is S–S at 2.08 Å); the same site from its first guess, 0.76 eV higher (its largest move is Sr's 0.25 Å)."]}, "run_times": {"this_property": ["The learned potential PET-OMat, relaxations of a supercell with a vacancy (79 atoms, 1 defect position): 37 s on 16 vCPUs (Intel Xeon).", "r²SCAN relaxation in a fixed cell, 11 runs (4 k-points): from 17 s (79 atoms, 5 steps) to 1.8 min (79 atoms, 10 steps) on 16 vCPUs, summing to 11 min.", "r²SCAN single point, 14 runs (79 atoms): from 12 s (4 k-points) to 1.7 min (4 k-points, spin-polarised) on 16 vCPUs, summing to 12 min.", "r²SCAN single point (20 atoms, 32 k-points): 26 s on 4 vCPUs (Intel Xeon).", "Together these used 6.1 vCPU-hours.", "Its runs, timed or not, include those on the perfect crystal, but not any shared ones behind its element's energy."]}}